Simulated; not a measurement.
{"formula": "TlBa2YF8", "space_group": "I-4m2", "property": "effective masses", "method": {"name": "r²SCAN without spin–orbit coupling or phonons, as the bare bands' conductivity masses, averaged over each edge's carriers at 300 K", "program": "The DFT code and BoltzTraP2 26.3.1"}, "notes": ["A carrier's mass is the harmonic mean over directions.", "The distance to the next band is the least at one k-point, among the states within 0.1 eV of the edge.", "Spin–orbit coupling on its heavy atoms can change the masses markedly.", "Values are capped at 50 mₑ. A heavier mass is only rough, and the interpolation's noise can make it far too light.", "Coordinates of k are in the reciprocal axes of the conventional cell.", "The remaining notes are on the crystal's structure and ground state.", "The gap of a halide in r²SCAN is typically 25 to 35% too narrow, by our tests.", "With spin–orbit coupling a gap in r²SCAN is usually too narrow, so it needn't be nearer the real one than the gap without."], "caution": "Some of these results are doubtful; see the notes after them.", "structure": {"cell": {"a": 5.955, "c": 12.199}, "sites": [["Tl", "2a", 0, 0, 0], ["Ba", "2b", 0, 0, 0.5], ["Ba", "2c", 0, 0.5, 0.25], ["Y", "2d", 0, 0.5, 0.75], ["F", "16j", 0.2184, 0.2673, 0.6408]], "relaxed_in": "r²SCAN", "starting_structure": "a calculated one from the Alexandria database"}, "values": {"electron_mass_mₑ": 1.4, "electron_masses_by_direction_mₑ": {"in the ab plane": 0.95, "along c": "over 50"}, "electron_density_of_states_mass_mₑ": 5.4, "effective_density_of_conduction_states_at_300_K_per_cm3": 3.1e+20, "conduction_bottom_at": "zone-boundary point k = (0.5, 0, 0.5)", "distance_to_the_next_conduction_band_eV": 1.01, "hole_mass_mₑ": 3.9, "hole_masses_by_direction_mₑ": {"in the ab plane": 2.6, "along c": "over 50"}, "hole_density_of_states_mass_mₑ": 6.5, "effective_density_of_valence_states_at_300_K_per_cm3": 4.2e+20, "valence_top_at": "zone-boundary point k = (0.5, 0.5, 0.5)", "distance_to_the_next_valence_band_eV": 1.8}, "ground_state": {"method": "r²SCAN", "program": "dft", "energy_above_hull_meV_per_atom": 61, "magnetic_order": "none"}, "notes_on_the_results": {"notes": ["Electrons, whose edge lies at the zone-boundary point k = (0.5, 0, 0.5): 0.95 mₑ in the ab plane and 100 along c, with a harmonic mean of 1.41. Their density-of-states mass, with all bands and valleys, is 5.39 mₑ. At the edge's own wavevector, the next band lies 1.34 eV higher. Among the states within 0.1 eV of the edge, that vertical distance falls to about 1.01 eV.", "Holes, whose edge lies at the zone-boundary point k = (0.5, 0.5, 0.5): 2.58 mₑ in the ab plane and 280 along c, with a harmonic mean of 3.85. Their density-of-states mass, with all bands and valleys, is 6.53 mₑ. At the edge's own wavevector, the next band lies 1.89 eV lower. Among the states within 0.1 eV of the edge, that vertical distance falls to about 1.80 eV."], "on_the_method": {"known_error": "We have no test on bands as narrow as its holes', whose masses depend strongly on the functional, and whose real carriers often hop as small polarons."}}, "run_times": {"this_property": ["r²SCAN single point with band energies (12 atoms, 75 k-points, bands at 30 k-points): 16 s on 4 vCPUs (Intel Xeon).", "r²SCAN single point with band energies, 4 runs (12 atoms, 75 k-points): from 19 s (bands at 225 k-points) to 31 s (bands at 176 k-points) on 16 vCPUs (Intel Xeon), summing to 90 s.", "BoltzTraP2, band interpolation and Boltzmann transport (12 atoms, 2 bands, 391 irreducible k-points): 3 s on 4 vCPUs (AMD EPYC).", "Together these used 25 vCPU-minutes."]}}